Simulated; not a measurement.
{"step": "CH3CH2CHC* → CH2CH2CHC* + H*", "face": "Rh(211)", "about": "Part of a network of reactions for the thermal atomic layer deposition of Rh on itself. The slab was cut from the crystal at rev-vdW-DF2's lattice (a = 3.811 Å), and is 8.4 Å thick, with its lowest 50% of atoms held. It has (111) terraces three atoms wide, between (100) steps. In rev-vdW-DF2's tests of this slab with Cl, CO and an adatom, a finer k-mesh than the energies' moved an energy of adsorption by up to 0.02 eV (1.3%), a wider cell (where the site was the same) by 0.006 eV (0.4%), and more held layers by 0.03 eV (1.7%), where the percentages are of those energies' mean size. The clean slab has no moment in rev-vdW-DF2, but r²SCAN+rVV10 has a magnetic state that is 2 meV an atom lower, which isn't used.", "method": "Plane-wave PAW DFT in our DFT code. rev-vdW-DF2 made the structures and vibrations, from starts that learned potentials proposed, and r²SCAN+rVV10, optB88-vdW and RPBE are single points on those structures. optB88-vdW is close kin to rev-vdW-DF2, so their agreement shows little, and RPBE has no dispersion, so it binds large fragments too weakly. A star marks what is adsorbed. Each fragment is alone in its cell on a clean face, where a film that grows is crowded and rough. Energies are electronic, with no zero-point energy unless they say so. The slab is Rh72, with its lowest 36 atoms held, in a cell of 1.07 nm² by 25 Å, with a dipole correction. Its k-mesh is 2×2 shifted for structures and 3×3 for energies, which are extrapolated from a Gaussian smearing of 0.2 eV. Each energy had a search for lower electronic states. rev-vdW-DF2's also tested for a magnet, and the other methods have spin only where it found one. Wavenumbers are with the slab held still, so by the reduced mass the stretch of a bond to one of its atoms is too low, by up to about half where that atom is much the lighter. Reactants and products are each at their lowest found, and apart, from runs that aren't among those timed here. Atoms count as bonded within 1.22 times the sum of their covalent radii plus 0.1 Å, and hollows of different stacking aren't told apart.", "search": "The learned potential PET-MAD began 18 scans and 40 guesses with the bonds half made, and refined the lowest, which it also tried at 24 other places. Another learned potential climbed from 32 copies of the lowest tops. DFT tried 3 of the lowest paths, and a lower one may exist. Moves between sites and conformers are taken to be faster than the step. One calculator jumped between all these structures, which is the likely cause of any warning on its trajectory's energy.", "known_errors": ["Against 15 barriers of small molecules on Ru, Rh, Ir and NiAl, derived from measurements (three are those of functionals that match molecular beams, one of them RPBE), the mean absolute error was 0.41 eV (46% of the mean size) in rev-vdW-DF2, 0.50 (55%) in r²SCAN+rVV10, 0.35 (39%) in optB88-vdW and 0.16 (18%) in RPBE. On average rev-vdW-DF2 put the 7 from the gas 0.56 eV (77%) too low, the 5 splittings on the surface 0.29 eV (31%) too low and the 3 recombinations 0.28 eV (22%) too high. In rev-vdW-DF2, 29 differences between them of over 0.2 eV (0.87 on average) were 58% off, and 86% had the right sign. So rev-vdW-DF2 missed our pass mark (0.2 eV and 25%, with differences under 50% off and 85% right in sign). RPBE met it. Trends between faces are barely tested. No measured case had a halogen, a precursor or a large ligand, or was on Mo or a silicide.", "A random 162 steps were searched again on PET-MAD alone, about three times as hard and from another seed. In rev-vdW-DF2 its top was over 0.1 eV lower (about 14% of a typical barrier) in 24, and that much higher in 11. Only 10 of the lower ones were converged saddles that lead to the products, and those were at most 0.5 eV lower.", "As a test of the program alone, VASP made r²SCAN+rVV10 single points on the same structures for 1099 steps of smaller fragments without spin. Its barriers differed from our DFT code's by a mean 0.004 eV (0.6% of their mean size), and by at most 0.03."], "outcome": "The top is a saddle that was converged on DFT's forces, with a negative curvature along its mode. DFT relaxations from its two sides gave the structures before and after it. Those could stop at 0.05 eV/Å, so either may be a shelf and no true minimum.", "top_above_the_reactants_eV": {"rev-vdW-DF2": 0.56, "r²SCAN+rVV10": 0.55, "optB88-vdW": 0.65, "RPBE": 0.75, "range": "0.20 eV, 32% of their mean size (0.10 eV without RPBE)"}, "reaction_energy_eV": {"rev-vdW-DF2": -0.09, "r²SCAN+rVV10": -0.17, "optB88-vdW": -0.03, "RPBE": 0.16, "range": "0.33 eV, 293% of their mean size (0.14 eV without RPBE)", "signs": "differ, but only by RPBE's"}, "rates": {"about": "By transition-state theory, at kT/h over the highest in free energy of the top and the two sides, with no tunnelling, diffusion or count of equivalent paths. Where two fragments meet, a constant is per site, and is to be multiplied by both coverages. The adsorbate's atoms vibrate harmonically on a rigid slab, with imaginary modes and those under 50 cm⁻¹ raised to that, which understates the entropy of what is loosely bound.", "°C": [200, 300, 400], "forward": {"rev-vdW-DF2_zero_point_change_to_the_top_eV": -0.14, "rev-vdW-DF2_prefactor_over_the_top_at_300_°C_per_s": "9.1e+11", "log10_rate_constant_per_s": {"rev-vdW-DF2": [7.4, 8.3, 8.8], "r²SCAN+rVV10": [7.6, 8.4, 8.9], "optB88-vdW": [6.5, 7.5, 8.2], "RPBE": [5.5, 6.6, 7.4], "range": [2.1, 1.8, 1.5], "range_without_RPBE": [1.1, 0.9, 0.7]}}, "backward": {"rev-vdW-DF2_zero_point_change_to_the_top_eV": -0.01, "rev-vdW-DF2_prefactor_over_the_top_at_300_°C_per_s": "7.1e+12", "log10_rate_constant_per_s": {"rev-vdW-DF2": [6.0, 7.2, 8.1], "r²SCAN+rVV10": [5.2, 6.6, 7.5], "optB88-vdW": [5.7, 7.0, 7.9], "RPBE": [6.6, 7.7, 8.5], "range": [1.4, 1.1, 1.0], "range_without_RPBE": [0.8, 0.6, 0.6]}}}, "in_rev-vdW-DF2": {"apart": {"CH3CH2CHC*": "C to 3 Rh; C to 1 Rh", "CH2CH2CHC*": "C to 3 Rh; C to 1 Rh (×2)", "H*": "H to 2 Rh"}, "along_the_path": {"before": {"eV_against_the_top_on_the_structures_mesh": -0.4, "parting_C7–H10_Å": 1.1, "bonded": "C to 3 Rh; C to 1 Rh; H to 1 Rh"}, "top": {"eV_against_the_top_on_the_structures_mesh": 0.0, "parting_C7–H10_Å": 1.53, "bonded": "C to 3 Rh; C to 1 Rh (×2); H to 1 Rh"}, "after": {"eV_against_the_top_on_the_structures_mesh": -0.37, "parting_C7–H10_Å": 2.42, "bonded": "C to 3 Rh; C to 1 Rh (×2); H to 2 Rh"}}, "at_the_top": {"bonds_to_the_slab_Å": {"C1–Rh(s)": [2.0, 2.01, 2.03], "C2–Rh(s)": [2.23], "C7–Rh(s)": [2.19], "H10–Rh(s)": [1.68]}, "own_bonds_Å": {"C1–C2": 1.45, "C2–C4": 1.53, "C4–C7": 1.52}, "bader_charge_e": -0.36, "bader_charges_e": {"C1": -0.33, "C2": -0.1, "C4": 0.06, "C7": -0.12}, "work_function_eV": {"clean": 5.15, "with_it": 4.55}, "d_band_centre_of_the_bonded_atoms_when_clean_eV": -1.76, "largest_move_of_a_slab_atom_Å": 0.14, "wavenumbers_cm-1": "852i 107 130 182 299 343 382 405 443 549 567 727 813 836 877 1020 1057 1130 1143 1210 1268 1299 1392 1401 1672 2904 2933 2940 2948 2987", "structure_Å": "C1 0.00 0.00 0.10; C2 -0.78 -0.30 1.28; H3 -1.27 0.60 1.68; C4 -0.16 -1.18 2.38; H5 0.92 -0.95 2.42; H6 -0.58 -0.87 3.35; C7 -0.35 -2.68 2.24; H8 -1.40 -3.01 2.37; H9 0.26 -3.22 2.97; H10 0.56 -3.45 1.28; Rh(s) -1.15 0.60 -1.42; Rh(s) 0.96 -1.15 -1.25; Rh(s) 1.28 1.42 -0.59; Rh(s) -2.46 -1.12 0.08; Rh(s) -0.49 -2.95 0.07"}}, "run_times": ["a search for a fragment's poses with the learned potential PET-MAD (82 atoms): 532 s on 16 vCPUs (AMD EPYC).", "a search for a step's saddles with the learned potential PET-MAD (82 atoms): 1,536 s on 16 vCPUs (Intel Xeon).", "rev-vdW-DF2 search for a saddle and its ends in our DFT code, with the learned potential PET-MAD choosing the steps (82 atoms): 2,430 s on 16 vCPUs (Intel Xeon).", "rev-vdW-DF2 relaxation of a slab in our DFT code (72 atoms): 34 s on 16 vCPUs (AMD EPYC).", "rev-vdW-DF2 single point on a slab in our DFT code, with a search for lower electronic states, 3 runs (72 to 82 atoms): 25 to 532 s each on 16 vCPUs (AMD EPYC, Intel Xeon).", "r²SCAN+rVV10 single point on a slab in our DFT code, with a search for lower electronic states, 2 runs (72 to 82 atoms): 122 to 273 s each on 16 vCPUs (AMD EPYC, Intel Xeon).", "optB88-vdW single point on a slab in our DFT code, with a search for lower electronic states, 2 runs (72 to 82 atoms): 38 to 67 s each on 16 vCPUs (AMD EPYC).", "RPBE single point on a slab in our DFT code, with a search for lower electronic states, 2 runs (72 to 82 atoms): 29 to 223 s each on 16 vCPUs (AMD EPYC, Intel Xeon).", "searches for saddles and their ends with a learned potential, and not DFT (82 atoms): 32 s on one shared H100.", "rev-vdW-DF2 force constants of an adsorbate by finite differences in our DFT code, 2 runs (82 atoms): 466 to 541 s each on 16 vCPUs (AMD EPYC)."]}